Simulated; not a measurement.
{"molecule": "TiClBr3", "what": "The cross section and rate for the ionisation of tribromochlorotitanium by electrons, with its polarisability, in the gas", "formula": "Br3ClTi", "about": "Each species is calculated as one molecule in vacuum, in its lowest form found. Molecules are chosen to fill series, and some have never been made.", "series": ["The ions of MClBr3, in the gas", "The ions of TiBr3X, in the gas", "The ions of TiClX3, in the gas", "The ions of TiCl₄₋ₙBrₙ, in the gas", "The ions of TiClBrₙ, in the gas"], "method": {"structure": "The lowest form found of the neutral, a singlet, from starts that the learned potential OrbMol-v2 proposed. It was relaxed in ωB97X-D3(BJ), in PySCF.", "cross_section": "The binary-encounter-Bethe (BEB) model of Kim and Rudd (Phys. Rev. A 50, 3954), a formula with no fitted constant, on the binding and kinetic energies of Hartree–Fock orbitals from PySCF 2.15.1. Those are in def2-TZVP. The level with the largest share (94%) of the orbital that ωB97X-D3(BJ)'s ion lacks is moved to ωB97M-V's vertical ionisation energy, as is any that lies above that, and the others keep Hartree–Fock's energies, which are often too deep. The rates depend strongly on those levels, so they're rougher than the peak. It's the total over all the ions that a collision gives, but leaves out excitation followed by autoionisation. Orbitals of like energies are listed together. Atoms beyond Ne have that basis uncontracted, and SBKJC core potentials, after Huo and Kim (Chem. Phys. Lett. 319, 576). Ionisation from those cores is left out.", "on_G₀W₀'s_levels": "The same sum, on ωB97X-D3(BJ)'s orbitals in that basis, with their binding energies from PySCF's G₀W₀ (density-fitted, by analytic continuation), and with no level moved. Each estimates a band of the photoelectron spectrum, without spin–orbit coupling, though beyond about 20 eV a real band often breaks up into satellites. Levels that DFT puts deeper than 40 eV only keep DFT's energies, and are marked so. A level's make-up is Löwdin's, in the free atoms' orbitals.", "dipole_and_polarisability": "ωB97M-V without its VV10 term, in PySCF, with all electrons in x2c-TZVPPall and diffuse functions. The polarisability is the electronic part alone, from the dipole in small static fields."}, "checks_against_measurements": ["On 1 measured peak cross section of a transition metal's compound, BEB on Hartree–Fock's levels is off by 0.30 Å² (2.0%), but that is too few to judge. BEB on G₀W₀'s levels is off by 9.7%.", "The rates, and the cross sections away from the peak, aren't checked.", "On 23 measured first photoelectron bands of transition metals' compounds (mostly closed shells), G₀W₀ is off by a mean of 0.25 eV (2.6%) and at most 0.7 eV, which passes the limit of 5% that was set beforehand. Their deeper levels aren't checked.", "On 16 measured polarisabilities (of hydrides, halides, three metallocenes and OsO4), ωB97M-V is off by a mean of 0.31 Å³ (3.6%), which passes the limit of 6% that was set beforehand, as do its trends. It had no case like this one, so this counts as unchecked."], "vertical_ionisation_energy_eV": {"ωB97M-V": 10.73, "PBE0-D3(BJ)": 10.41, "r²SCAN-D4": 10.27, "B2GP-PLYP-D3(BJ)": 10.58, "CCSD(T)": 10.69}, "Hartree–Fock_orbitals_[binding_eV,kinetic_eV,electrons]": [[11.5, 19.1, 2, "moved to the ionisation energy"], [11.8, 19.7, 4], [12.9, 18.7, 6], [13.7, 28.5, 4], [14.0, 24.3, 6], [15.1, 28.1, 2], [28.5, 14.7, 6], [30.0, 16.0, 2], [55.1, 66.6, 6], [85.6, 37.7, 2]], "BEB_cross_section_Å²": {"12 eV": 0.235, "15 eV": 2.3, "20 eV": 6.84, "30 eV": 12.2, "50 eV": 16.2, "70 eV": 16.8, "100 eV": 16.0, "200 eV": 12.3, "500 eV": 7.04, "1000 eV": 4.22}, "its_peak": {"eV": 68, "Å²": 16.8}, "BEB_rate_coefficient_for_Maxwellian_electrons_m³_per_s": {"kT = 2 eV": {"value": 3.1e-16, "with_the_methods'_highest_and_lowest_ionisation_energies": [3.1e-16, 3.4e-16]}, "kT = 3 eV": {"value": 3.1e-15, "with_the_methods'_highest_and_lowest_ionisation_energies": [3.1e-15, 3.3e-15]}, "kT = 5 eV": {"value": 2.3e-14, "with_the_methods'_highest_and_lowest_ionisation_energies": [2.3e-14, 2.3e-14]}, "kT = 10 eV": {"value": 1.2e-13, "with_the_methods'_highest_and_lowest_ionisation_energies": [1.2e-13, 1.2e-13]}}, "on_G₀W₀'s_levels": {"G₀W₀_levels_[binding_eV,kinetic_eV,electrons,make-up]": [[10.8, 19.3, 2, "100% Br 4p"], [11.0, 20.3, 4, "83% Br 4p"], [12.0, 19.5, 6, "85% Br 4p"], [12.5, 30.9, 4, "73% Br 4p"], [12.8, 28.0, 4, "60% Cl 3p, 20% Ti 3d"], [12.9, 26.5, 2, "75% Br 4p"], [13.7, 29.4, 2, "75% Cl 3p"], [24.4, 15.1, 6, "90% Br 4s"], [25.2, 15.9, 2, "82% Cl 3s"], [47.1, 65.4, 6, "99% Ti 3p", "DFT's"], [72.4, 37.1, 2, "98% Ti 3s", "DFT's"]], "BEB_cross_section_Å²": {"12 eV": 0.437, "15 eV": 3.62, "20 eV": 8.6, "30 eV": 14.5, "50 eV": 18.6, "70 eV": 19.1, "100 eV": 18.0, "200 eV": 13.8, "500 eV": 7.82, "1000 eV": 4.68}, "its_peak": {"eV": 65, "Å²": 19.1}, "BEB_rate_coefficient_for_Maxwellian_electrons_m³_per_s": {"kT = 2 eV": 4.7e-16, "kT = 3 eV": 4.3e-15, "kT = 5 eV": 2.9e-14, "kT = 10 eV": 1.5e-13}, "agreement": "Its first level, at 10.79 eV, is within 1% of ωB97M-V's vertical ionisation energy without its spin–orbit shift. Its peak is 14% above that on Hartree–Fock's levels, and its rate at kT = 3 eV is 40% above theirs."}, "in_ωB97M-V": {"dipole_moment_D": 0.14, "mean_polarisability_Å³": 17.4}, "atoms_in_ωB97X-D3(BJ)_Å": "Ti 0.000 0.000 0.000; Cl 0.414 -1.965 -0.777; Br -2.252 0.202 0.420; Br 0.637 1.588 -1.536; Br 1.169 0.328 1.953", "run_times": ["ωB97X-D3(BJ) relaxations of a neutral species, with its vibrations, and its single points in four functionals and with spin–orbit coupling, and its ions at that structure, its Hartree–Fock orbitals and its dipole in small fields, in PySCF (5 atoms): 742 s on 8 vCPUs (AMD EPYC).", "ωB97X-D3(BJ) single points of a neutral and its cation, with the neutral's Hartree–Fock orbitals and G0W0 levels, in PySCF (5 atoms): 281 s on 4 vCPUs (Intel Xeon)."]}